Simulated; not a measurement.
{"series": "RuO(Me-amd)* (Me-amd is N,N'-dimethylacetamidinate, C4H9N2), on the clean faces of conductors", "what_changes": "the face", "about": "These values are gathered from the members' own records, and the series may have further members that aren't given here. A pair of members is compared in the methods that have both. The methods disagree on it if two put it in opposite orders, each by more than any stated margin, and it's otherwise too close to tell if one is within that margin. Signs are counted likewise. A percentage is null where the mean size is within the margin. Agreement between methods doesn't show that they're right.", "quantities": [{"quantity": "the energy of Ru(solid) + 4 CH4(g) + 2 NH3(g) + H2O(g) → RuO(Me-amd)* + 7.5 H2(g), in eV", "methods_and_checks": ["Plane-wave PAW DFT. rev-vdW-DF2 made the structures and vibrations, from starts that learned potentials proposed, and r²SCAN+rVV10, optB88-vdW and RPBE are single points on those structures. optB88-vdW is close kin to rev-vdW-DF2, so their agreement shows little, and RPBE has no dispersion, so it binds large fragments too weakly. A star marks what is adsorbed. Each fragment is alone in its cell on a clean face, where a film that grows is crowded and rough. Energies are electronic, with no zero-point energy unless they say so. Against 9 binding energies of H, O and small molecules on Ru, Rh and Ir, derived from measurements, the mean absolute error was 0.33 eV (29% of the mean size) in rev-vdW-DF2, 0.49 (43%) in r²SCAN+rVV10, 0.33 (29%) in optB88-vdW and 0.29 (25%) in RPBE. In rev-vdW-DF2, all of them were too strong. RPBE's error is mostly that of NH₃ and two alkanes, which it binds too weakly or not at all. In rev-vdW-DF2, 7 differences between them of over 0.2 eV (0.61 on average) were 25% off, and 100% had the right sign. So rev-vdW-DF2 missed our pass mark (0.2 eV and 25%, with differences under 50% off and 85% right in sign). Trends between faces are barely tested. No measured case had a halogen, a precursor or a large ligand, or was on Mo or a compound. In all 26 whole reactions that were checked against tabulated enthalpies (of metal halides, carbonyls and RuO₄), all four methods put the way from the gaseous precursor to the film too far uphill, by a mean 1.6 to 1.9 eV a molecule (47% to 57% of the mean size). Their spread doesn't show this error, and how it's shared among the steps is unknown."], "members": [{"member": "Ru(0001)", "rev-vdW-DF2": 3.63, "r²SCAN+rVV10": 3.98, "optB88-vdW": 3.47, "RPBE": 6.48}, {"member": "Ru(10-11)", "rev-vdW-DF2": 2.4, "r²SCAN+rVV10": 2.71, "optB88-vdW": 2.29, "RPBE": 5.41}, {"member": "Ru(10-15)", "rev-vdW-DF2": 1.92, "r²SCAN+rVV10": 2.27, "optB88-vdW": 1.8, "RPBE": 4.76}], "agreement": {"margin": 0.05, "all methods but RPBE": {"on_each_member's_sign": {"agree": 3, "disagree": 0}, "on_each_pair's_order": {"agree": 3, "disagree": 0}}, "all methods": {"on_each_member's_sign": {"agree": 3, "disagree": 0}, "on_each_pair's_order": {"agree": 3, "disagree": 0}}, "r²SCAN+rVV10 against rev-vdW-DF2": {"on_each_member's_sign": {"agree": 3, "disagree": 0}, "on_each_pair's_order": {"agree": 3, "disagree": 0}, "mean_difference": 0.337, "mean_absolute_difference_as_percent_of_the_mean_size": 12.7, "mean_absolute_difference_in_changes_between_members_as_percent_of_their_mean_size": 2.3}, "optB88-vdW against rev-vdW-DF2": {"on_each_member's_sign": {"agree": 3, "disagree": 0}, "on_each_pair's_order": {"agree": 3, "disagree": 0}, "mean_difference": -0.13, "mean_absolute_difference_as_percent_of_the_mean_size": 4.9, "mean_absolute_difference_in_changes_between_members_as_percent_of_their_mean_size": 2.9}, "RPBE against rev-vdW-DF2": {"on_each_member's_sign": {"agree": 3, "disagree": 0}, "on_each_pair's_order": {"agree": 3, "disagree": 0}, "mean_difference": 2.9, "mean_absolute_difference_as_percent_of_the_mean_size": 109.4, "mean_absolute_difference_in_changes_between_members_as_percent_of_their_mean_size": 9.9}}}]}